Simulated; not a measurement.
{"formula": "InTe", "space_group": "Fm-3m", "property": "relaxed structure and ground state", "method": {"name": "PBEsol", "program": "dft", "in_general": "The crystal is relaxed with density functional theory in a plane-wave PAW code, using PBEsol, a GGA functional, with spin. DFT starts from a learned potential's guess (PET-MAD or PET-OMat) where that lies near the starting structure, and from the starting structure too where the guess goes far. A few collinear magnetic orders are tried wherever a moment survives, and the relaxation keeps the starting symmetry unless such an order lowers it. All this is at 0 K, for perfectly ordered crystals, without zero-point energy, spin–orbit coupling, a Hubbard U or long-range dispersion forces."}, "structure": {"cell": {"a": 6.16}, "sites": [["In", "4a", 0, 0, 0], ["Te", "4b", 0.5, 0.5, 0.5]], "relaxed_in": "PBEsol", "starting_structure": "a measured one from the Crystallography Open Database", "before_relaxation": {"space_group": "Fm-3m", "cell": {"a": 6.16}, "sites": [["In", "4a", 0, 0, 0], ["Te", "4b", 0.5, 0.5, 0.5]]}}, "values": {"volume_Å3_per_atom": 29.22, "density_g_per_cm3": 6.89, "formation_energy_eV_per_atom": -0.285, "band_gap_eV": 0.0, "magnetic_order": "none"}, "measured": ["Measured at an unlisted temperature: a = 6.160 Å (Science 147, 1569, 1965; COD 1539306). That crystal was made under high pressure. The relaxed volume is the same."], "notes_on_the_results": {"notes": ["Relaxed InTe: space group Fm-3m, 2 atoms in the primitive cell, 29.22 Å³ per atom, 6.89 g/cm³", "Neighbours: In has 6 Te at 3.08 Å [InTe₆ octahedron]. Te has 6 In at 3.08 Å.", "Formation energy: −0.285 eV per atom, from tetragonal In (space group I4/mmm) and trigonal Te (space group P3_121).", "Magnetism: no moments survive from a start with parallel spins. The first, coarse run had moments, which died in the relaxation.", "Band gap (PBEsol): none, so it is a metal. The density of states at the Fermi level, averaged over about 0.1 eV, is 0.44 per eV per atom."]}, "run_times": {"this_calculation": ["PBEsol single point, 3 runs (2 atoms): from 3 s (5×5×5 k-mesh, spin-polarised) to 4 s (1,024 k-points, light settings) on 4 vCPUs (AMD EPYC), summing to 11 s.", "PBEsol relaxation, 3 runs (2 atoms): from 6 s to 11 s (both of those: 12×12×12 k-mesh, spin-polarised, 5 steps) on 4 vCPUs (AMD EPYC), summing to 23 s.", "PBEsol single point with band energies (2 atoms, 9×9×9 k-mesh, bands at 132 k-points): 4 s on 4 vCPUs (AMD EPYC).", "Together these used 2.5 vCPU-minutes."]}}